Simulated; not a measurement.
{"formula": "K2AgIn3Se6", "space_group": "C2/c", "property": "relaxed structure and ground state", "method": {"name": "SCAN", "program": "VASP 6.6.1", "in_general": "The crystal is relaxed with density functional theory in VASP, a plane-wave PAW code, using SCAN, a meta-GGA functional, with spin. DFT starts from a learned potential's guess (PET-MAD or PET-OMat) where that lies near the starting structure, and from the starting structure too where the guess goes far. A few collinear magnetic orders are tried wherever a moment survives, and the relaxation keeps the starting symmetry unless such an order lowers it. All this is at 0 K, for perfectly ordered crystals, without zero-point energy, spin–orbit coupling, a Hubbard U or long-range dispersion forces. VASP gives the energies, forces and stresses, and our own optimiser moves the atoms and the cell, with the stress corrected for the finite cutoff."}, "structure": {"cell": {"a": 11.744, "b": 11.726, "c": 21.345, "beta": 98.17}, "sites": [["K", "8f", 0.0688, 0.1764, 0.0836], ["K", "8f", 0.154, 0.451, 0.4163], ["Ag", "4e", 0, 0.0634, 0.25], ["Ag", "4e", 0, 0.565, 0.25], ["In", "8f", 0.0358, 0.1852, 0.8893], ["In", "8f", 0.2136, 0.436, 0.6111], ["In", "8f", 0.2467, 0.1859, 0.75], ["Se", "8f", 0.0467, 0.334, 0.5385], ["Se", "8f", 0.1006, 0.4265, 0.1747], ["Se", "8f", 0.1168, 0.054, 0.6742], ["Se", "8f", 0.1401, 0.2015, 0.3255], ["Se", "8f", 0.1568, 0.037, 0.9616], ["Se", "8f", 0.1555, 0.3171, 0.826]], "relaxed_in": "SCAN", "starting_structure": "a calculated one from the Materials Project", "before_relaxation": {"space_group": "C2/c", "cell": {"a": 11.748, "b": 11.724, "c": 21.384, "beta": 98.1}, "sites": [["K", "8f", 0.0699, 0.1773, 0.0831], ["K", "8f", 0.1549, 0.4498, 0.4168], ["Ag", "4e", 0, 0.0625, 0.25], ["Ag", "4e", 0, 0.5653, 0.25], ["In", "8f", 0.0351, 0.1862, 0.8886], ["In", "8f", 0.2146, 0.4369, 0.6117], ["In", "8f", 0.2471, 0.186, 0.75], ["Se", "8f", 0.0483, 0.334, 0.5393], ["Se", "8f", 0.1006, 0.4261, 0.1748], ["Se", "8f", 0.1171, 0.0544, 0.6744], ["Se", "8f", 0.1397, 0.201, 0.3254], ["Se", "8f", 0.1564, 0.0385, 0.9609], ["Se", "8f", 0.1556, 0.3175, 0.8257]]}}, "values": {"volume_Å3_per_atom": 30.31, "density_g_per_cm3": 4.59, "formation_energy_eV_per_atom": -0.88, "band_gap_eV": 1.49, "least_direct_gap_eV": 1.49, "magnetic_order": "none"}, "notes_on_the_results": {"notes": ["Relaxed K₂AgIn₃Se₆: space group C2/c, 48 atoms in the primitive cell, 30.31 Å³ per atom, 4.59 g/cm³", "Neighbours: K1 and K2 have 7 Se at 3.32 to 3.67 Å. Ag1 and Ag2 have 4 Se at 2.65 to 2.68 Å [AgSe₄ tetrahedron, angles 105 to 117°]. In1, In2 and In3 have 4 Se at 2.58 to 2.61 Å [InSe₄ tetrahedron, angles 101 to 119°]. Se1 and Se5 have 2 In at 2.60 to 2.61 Å (105° apart) and 3 K at 3.32 to 3.67 Å. Se2, Se3, Se4 and Se6 have 2 In at 2.58 to 2.60 Å, 1 Ag at 2.65 to 2.68 Å and 2 K at 3.32 to 3.53 Å. The shortest K–Ag distance is 3.98 Å.", "Formation energy: −0.880 eV per atom, from bcc K (space group Im-3m), fcc Ag (space group Fm-3m), tetragonal In (space group I4/mmm) and trigonal Se (space group P3_121).", "Magnetism: no moments survive from a start with parallel spins.", "Band gap (SCAN): 1.49 eV, direct, at Γ."]}, "run_times": {"this_calculation": ["The learned potential PET-MAD, first guess at the structure, which DFT may not use (48 atoms): 10 s on 4 vCPUs (AMD EPYC).", "VASP, SCAN single point, 2 runs (48 atoms): 30 min (9 k-points, spin-polarised, light settings) and 34 min (16 k-points) on 16 vCPUs (AMD EPYC).", "The learned potential PET-OMat, finite-difference Hessian to precondition DFT's relaxation (48 atoms): 16 s on 4 vCPUs (AMD EPYC).", "VASP, SCAN relaxation (48 atoms, 9 k-points, 7 steps): 52 min on 32 vCPUs (AMD EPYC).", "VASP, SCAN single point with band energies (48 atoms, 9 k-points, bands at 45 k-points): 2.3 h on 16 vCPUs (AMD EPYC).", "Together these used 81 vCPU-hours."]}}